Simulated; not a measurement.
{"series": "Guests making the same hops into vacancies of amorphous Ru₅₀Ta₅₀, in which only the guest changes", "guest": "V", "host": "amorphous Ru₅₀Ta₅₀", "what": "One V atom on a site of Ru or Ta, hopping into a vacancy of that site's element beside it. A real glass needn't diffuse by vacancies, which can close up, above all when it's warm.", "method": "Plane-wave PAW DFT in our DFT code, in neutral cells at the host's own lattice, with a Gaussian smearing of 0.1 eV and no vibrational terms. r²SCAN relaxed the atoms to about 0.025 eV/Å, and ran climbing-image elastic bands to 0.06, at the one k-point (¼, ¼, ¼) and without the program's default test that a top has only one unstable direction. Its energies are single points with a search for lower electronic states, on a shifted 2×2×2 mesh, with a smooth cutoff centred on 510 eV, and are extrapolated to no smearing. PBEsol and RPBE have the same structures, scaled to the host's volume in that functional, with no relaxation or search of their own, so a very low barrier can come out negative. They start from r²SCAN's state, or for a foreign guest from V to Ni afresh, with a moment on it.", "search": "The learned potential PET-MAD-S 1.6 tried 24 random vacancies, each with up to three of its nearest like atoms. 15 stayed open at both ends of a hop with a barrier, and each took its easiest such hop. r²SCAN ran 12 of them for the host's own atom, and these are among those that it confirmed. So they aren't a fair sample of all its sites, and probably favour that atom over a guest. A guest starts from that atom's band. The potential also relaxed three bowed paths for it, and r²SCAN ran the lowest that went another way, if that was about as low. Other neighbours' hops, and the vacancy's way back round the guest, weren't tried.", "definitions": "The substitution energy is that of exchanging a host atom for the guest, with both elements as reservoirs. It and the binding count from any lower state to which the host relaxed once its atom was put back (host_settled_by_eV). A vacancy's formation energy is against its own element too. The binding is positive where the guest makes the vacancy cheaper to form. The barrier is the path's top over its start. The activation over the host's own atom is the guest's barrier, less that atom's on the same hop and less the binding. An element's reference is its crystal, relaxed in each functional: body-centred cubic V; hexagonal close-packed Ru; body-centred cubic Ta. A rate is (kT/h) exp(−barrier/kT), with that prefactor assumed, for a guest that is already at the start. It ignores the hop back, and so is no rate of diffusion. Neighbours lie within 0.45 Å of the sum of the two covalent radii. Charges and volumes are Bader's, and are null where the program warned of unstable basins at or beside the guest, and for Be, whose charges proved erratic. Moments are Hirshfeld's, and in a host that is otherwise no magnet a small one on the cell alone may be an artefact. atoms_near lists those within 3.6 Å of the guest, by their x, y and z from it in Å. band is at the one k-point, and gives each image's distance of the guest from its start in Å, and its energy in eV. Of the other bands, an unfinished one was usually stopped as too high, so its top is no saddle, and one to no well ends under 0.05 eV below its top. band's_warnings are the program's own codes. estimated_change_at_a_relaxed_volume_eV comes from the pressures and the bulk modulus, and isn't included in any value.", "lab_check": "This missed its check. In 14 cases in glasses of metals alone, changes between guests in the main method's mean activation over the host's own atom were set against those in measured activation energies of diffusion (Hahn et al., 1987; Dörner and Mehrer, 1991; Sharma et al., 1994; Faupel et al., 2003). They were off by a mean of 0.28 eV, or 99% of their measured size, and 3 of the 6 over 0.3 eV had the right sign. No barrier, binding, substitution energy or vacancy's energy was checked by itself.", "known_errors": "Sites differ, and one guest's barriers in one host scatter by a median 60% of their mean. A missed path leaves a barrier too high. Twice as many bowed paths from another seed moved 48 barriers by a mean of 0.000 eV (0.0% of their mean size). Going from the one k-point to the mesh moved 1309 barriers of voids and vacancies by a mean of 0.05 eV (5% of their mean size), and a 3×3×3 mesh then moved 16 voids' barriers by a mean of 0.02 eV (1% of their mean size). VASP's r²SCAN, on the same structures, differed from 23 barriers by a mean of 0.005 eV (0.5% of their mean size). The test of a top's order left 13 voids' barriers unchanged, 12 of them in metallic glasses. Three more, in trial cells of nitrides, gave no comparison, as the repeat found a lower start. No larger cell was tried.", "the_host": {"cells": "3 periodic cells with no surface, chosen from four or five for a low energy and no strong Bragg peak, though so small a cell can be partly ordered or demixed. Learned potentials quenched them from the melt (NEP89, under 1 GPa, at about 9 K/ps; PET-MAD-S 1.6 at about 60 and 70 K/ps). The learned PET-MAD-S 1.6 annealed each briefly and kept whichever of 550 or more local disturbances, swaps of unlike atoms among them, lowered it, and r²SCAN relaxed it to about zero stress. Such a glass can still settle further, and a deposited film can be more porous, less pure or crystalline.", "atoms_in_a_cell": {"Ru": 50, "Ta": 50}, "in_r²SCAN_without_spin": {"density_g_cm3": 14.5, "one_cell's_rough_bulk_modulus_GPa": 250, "states_at_the_Fermi_level_per_eV_and_atom": 0.72, "mean_Bader_charges_e": {"Ru": -1.0, "Ta": 1.0}}}, "over_the_hops": {"on_Ru_sites": {"substitution_energy_eV": {"count": 2, "mean": {"r²SCAN": 0.16, "PBEsol": 0.18, "RPBE": 0.17}, "r²SCAN's_range": [0.1, 0.23], "r²SCAN's_standard_error": 0.07, "methods'_agreement_beyond_0.05_eV": {"on_each_member's_sign": {"agree": 2, "disagree": 0}, "on_each_pair's_order": {"agree": 1, "disagree": 0}}}, "binding_to_the_vacancy_eV": {"count": 1, "mean": {"r²SCAN": -0.29, "PBEsol": -0.25, "RPBE": -0.24}, "methods'_agreement_beyond_0.05_eV": {"on_each_member's_sign": {"agree": 1, "disagree": 0}}}, "barrier_eV": {"count": 1, "mean": {"r²SCAN": 0.93, "PBEsol": 0.85, "RPBE": 0.84}, "methods'_agreement_beyond_0.05_eV": {"on_each_member's_sign": {"agree": 1, "disagree": 0}}}, "activation_over_the_host's_own_atom_eV": {"count": 1, "mean": {"r²SCAN": 0.02, "PBEsol": 0.01, "RPBE": 0.05}, "methods'_agreement_beyond_0.05_eV": {"on_each_member's_sign": {"agree": 0, "disagree": 0, "too_close_to_tell": 1}}}}, "on_Ta_sites": {"substitution_energy_eV": {"count": 2, "mean": {"r²SCAN": 0.28, "PBEsol": 0.34, "RPBE": 0.29}, "r²SCAN's_range": [-0.01, 0.56], "r²SCAN's_standard_error": 0.29, "methods'_agreement_beyond_0.05_eV": {"on_each_member's_sign": {"agree": 1, "disagree": 0, "too_close_to_tell": 1}, "on_each_pair's_order": {"agree": 1, "disagree": 0}}}, "binding_to_the_vacancy_eV": {"count": 1, "mean": {"r²SCAN": -0.02, "PBEsol": -0.04, "RPBE": -0.02}, "methods'_agreement_beyond_0.05_eV": {"on_each_member's_sign": {"agree": 0, "disagree": 0, "too_close_to_tell": 1}}}, "barrier_eV": {"count": 1, "mean": {"r²SCAN": 0.67, "PBEsol": 0.52, "RPBE": 0.63}, "methods'_agreement_beyond_0.05_eV": {"on_each_member's_sign": {"agree": 1, "disagree": 0}}}, "activation_over_the_host's_own_atom_eV": {"count": 1, "mean": {"r²SCAN": -0.49, "PBEsol": -0.45, "RPBE": -0.42}, "methods'_agreement_beyond_0.05_eV": {"on_each_member's_sign": {"agree": 1, "disagree": 0}}}}}, "hops": [{"hop": 1, "cell": 1, "between_sites_of": "Ru", "no_barrier": "The guest hardly rests at its start, as its path rises by under 0.05 eV, on the band or in the single points.", "no_binding": "The pair falls from its start with hardly any barrier, so that is no resting place.", "substitution_energy_eV": {"r²SCAN": 0.1, "PBEsol": 0.12, "RPBE": 0.11}, "barrier_of_the_host's_own_atom_eV": {"r²SCAN": 0.21, "PBEsol": 0.24, "RPBE": 0.19}, "vacancy's_formation_energy_with_no_guest_eV": {"r²SCAN": 2.15, "PBEsol": 2.3, "RPBE": 2.03}, "in_r²SCAN": {"with_no_vacancy": {"distance_from_the_site_Å": 0.2, "neighbours": {"Ru": {"count": 6, "shortest_Å": 2.45, "mean_Å": 2.7}, "Ta": {"count": 6, "shortest_Å": 2.66, "mean_Å": 2.84}}, "volume_Å³": 10.3, "moment_μB": 0.6, "cell's_moment_μB": 0.6, "moment's_size_in_each_method_μB": {"r²SCAN": 0.5, "PBEsol": 0.0, "RPBE": 0.0}}, "at_the_start": {"neighbours": {"Ru": {"count": 5, "shortest_Å": 2.32, "mean_Å": 2.99}, "Ta": {"count": 7, "shortest_Å": 2.53, "mean_Å": 2.94}}, "charge_e": 0.6, "volume_Å³": 12.6, "moment_μB": 1.1, "cell's_moment_μB": 1.1, "moment's_size_in_each_method_μB": {"r²SCAN": 1.1, "PBEsol": 0.0, "RPBE": 0.1}, "atoms_near": "Ru -1.63 -1.51 -0.65; Ta 0.60 2.10 1.27; Ta 0.40 -1.17 -2.50; Ta 2.09 1.26 -1.39; Ta -2.29 0.52 1.54; Ru 2.53 -1.37 -0.61; Ta 1.85 -0.85 2.14; Ru -0.79 -2.15 1.87; Ta 0.49 -3.14 -0.04; Ru -0.23 0.22 3.27; Ru 3.10 1.12 0.93; Ru 0.43 3.22 -1.22; Ta -0.30 1.72 -3.04"}}}, {"hop": 2, "cell": 1, "between_sites_of": "Ta", "no_barrier": "Beside this guest, a host atom (Ru) moved into the vacancy, so the guest doesn't make this hop.", "no_binding": "The vacancy didn't stay open beside this guest.", "substitution_energy_eV": {"r²SCAN": -0.01, "PBEsol": 0.11, "RPBE": 0.04}, "barrier_of_the_host's_own_atom_eV": {"r²SCAN": 0.49, "PBEsol": 0.47, "RPBE": 0.48}, "vacancy's_formation_energy_with_no_guest_eV": {"r²SCAN": 2.5, "PBEsol": 2.61, "RPBE": 2.3}, "in_r²SCAN": {"with_no_vacancy": {"distance_from_the_site_Å": 0.1, "neighbours": {"Ru": {"count": 7, "shortest_Å": 2.71, "mean_Å": 2.95}, "Ta": {"count": 7, "shortest_Å": 2.53, "mean_Å": 2.94}}, "volume_Å³": 11.4, "moment_μB": 1.1, "cell's_moment_μB": 1.0, "moment's_size_in_each_method_μB": {"r²SCAN": 1.1, "PBEsol": 0.0, "RPBE": 0.1}}, "at_the_start": {"neighbours": {"Ru": {"count": 8, "shortest_Å": 2.46, "mean_Å": 2.91}, "Ta": {"count": 6, "shortest_Å": 2.61, "mean_Å": 2.94}}, "charge_e": 0.88, "volume_Å³": 10.8, "moment_μB": 0.9, "cell's_moment_μB": 0.8, "moment's_size_in_each_method_μB": {"r²SCAN": 0.9, "PBEsol": 0.0, "RPBE": 0.0}, "atoms_near": "Ru 0.95 -0.92 2.08; Ta -1.38 0.96 2.00; Ta 1.36 -0.58 -2.21; Ru 2.09 1.77 0.02; Ru -2.70 -0.55 0.23; Ru 1.28 -2.45 -0.30; Ru -1.92 2.03 -0.44; Ta -1.14 -2.53 0.89; Ta 0.26 2.16 -2.13; Ru -1.10 -2.19 -1.84; Ta -1.72 0.08 -2.67; Ru 3.17 -0.43 -0.22; Ta 0.12 3.22 0.49; Ru 1.10 1.86 2.63"}}}, {"hop": 3, "cell": 2, "between_sites_of": "Ru", "barrier_eV": {"r²SCAN": 0.93, "PBEsol": 0.85, "RPBE": 0.84}, "end_over_start_eV": {"r²SCAN": 0.33, "PBEsol": 0.39, "RPBE": 0.39}, "substitution_energy_eV": {"r²SCAN": 0.23, "PBEsol": 0.23, "RPBE": 0.23}, "binding_to_the_vacancy_eV": {"r²SCAN": -0.29, "PBEsol": -0.25, "RPBE": -0.24}, "activation_over_the_host's_own_atom_eV": {"r²SCAN": 0.02, "PBEsol": 0.01, "RPBE": 0.05}, "barrier_of_the_host's_own_atom_eV": {"r²SCAN": 1.19, "PBEsol": 1.08, "RPBE": 1.04}, "vacancy's_formation_energy_with_no_guest_eV": {"r²SCAN": 2.29, "PBEsol": 2.21, "RPBE": 2.06}, "log10_of_the_hop's_rate_per_s": {"100 °C": {"r²SCAN": 0.4, "PBEsol": 1.5, "RPBE": 1.5, "spread": 1.1}, "400 °C": {"r²SCAN": 6.2, "PBEsol": 6.8, "RPBE": 6.8, "spread": 0.6}}, "in_r²SCAN": {"with_no_vacancy": {"distance_from_the_site_Å": 0.1, "neighbours": {"Ru": {"count": 5, "shortest_Å": 2.32, "mean_Å": 2.65}, "Ta": {"count": 7, "shortest_Å": 2.66, "mean_Å": 2.9}}, "volume_Å³": 10.8, "moment_μB": 0.0}, "at_the_start": {"neighbours": {"Ru": {"count": 4, "shortest_Å": 2.42, "mean_Å": 2.68}, "Ta": {"count": 7, "shortest_Å": 2.69, "mean_Å": 2.89}}, "charge_e": 0.66, "volume_Å³": 12.0, "moment_μB": 0.6, "cell's_moment_μB": 0.5, "moment's_size_in_each_method_μB": {"r²SCAN": 0.6, "PBEsol": 0.0, "RPBE": 0.0}, "atoms_near": "Ru -0.13 0.18 2.41; Ta 2.38 1.10 0.60; Ru -0.71 -0.85 -2.45; Ru 1.75 -1.65 1.27; Ta -2.55 -0.95 -0.58; Ta 0.13 2.83 -0.38; Ru -1.93 1.49 -1.50; Ta 0.49 -2.66 -0.97; Ta -2.16 1.65 1.08; Ta -0.94 -2.41 1.59; Ta 0.93 1.20 -2.67"}, "at_the_top": {"neighbours": {"Ru": {"count": 4, "shortest_Å": 2.4, "mean_Å": 2.8}, "Ta": {"count": 7, "shortest_Å": 2.55, "mean_Å": 3.05}}, "charge_e": 0.73, "volume_Å³": 12.7, "moment_μB": 1.1, "cell's_moment_μB": 1.1, "moment's_size_in_each_method_μB": {"r²SCAN": 1.1, "PBEsol": 0.0, "RPBE": 0.0}, "atoms_near": "Ru 0.47 -1.38 1.90; Ta 1.20 1.58 1.60; Ta -0.85 -2.52 -0.43; Ru -2.02 -0.47 -1.84; Ta -0.48 1.63 -2.25; Ru -1.34 0.60 2.51; Ta 2.03 -2.27 -0.54; Ru 1.49 2.61 -0.85; Ta -1.13 3.00 0.32; Ta 3.32 0.37 -0.86; Ta 2.93 -0.73 1.80"}, "moving_most_across_the_top": "the guest", "at_the_end": {"neighbours": {"Ru": {"count": 5, "shortest_Å": 2.83, "mean_Å": 2.98}, "Ta": {"count": 8, "shortest_Å": 2.6, "mean_Å": 2.92}}, "charge_e": 0.61, "volume_Å³": 12.5, "moment_μB": 1.4, "cell's_moment_μB": 1.6, "moment's_size_in_each_method_μB": {"r²SCAN": 1.4, "PBEsol": 0.0, "RPBE": 0.0}}, "jump_Å": 2.82, "neighbours_left_behind": 6, "other_atoms_that_moved_over_1_Å": [], "band": [[0.0, 0.0], [0.2, 0.08], [0.6, 0.22], [0.9, 0.43], [1.5], [2.2, 0.51], [2.7, 0.14], [2.8, 0.03], [2.8, 0.12], [2.8, 0.13], [2.8, 0.1]], "band's_warnings": ["neb_end_point"], "moved_with_spin": true, "rise_in_the_cell's_pressure_from_start_to_top_GPa": -0.11, "estimated_change_at_a_relaxed_volume_eV": {"barrier": 0.0}}}, {"hop": 4, "cell": 3, "between_sites_of": "Ta", "barrier_eV": {"r²SCAN": 0.67, "PBEsol": 0.52, "RPBE": 0.63}, "end_over_start_eV": {"r²SCAN": -0.45, "PBEsol": -0.64, "RPBE": -0.42}, "substitution_energy_eV": {"r²SCAN": 0.56, "PBEsol": 0.58, "RPBE": 0.54}, "binding_to_the_vacancy_eV": {"r²SCAN": -0.02, "PBEsol": -0.04, "RPBE": -0.02}, "activation_over_the_host's_own_atom_eV": {"r²SCAN": -0.49, "PBEsol": -0.45, "RPBE": -0.42}, "barrier_of_the_host's_own_atom_eV": {"r²SCAN": 1.18, "PBEsol": 1.02, "RPBE": 1.07}, "vacancy's_formation_energy_with_no_guest_eV": {"r²SCAN": 3.33, "PBEsol": 3.53, "RPBE": 3.11}, "log10_of_the_hop's_rate_per_s": {"100 °C": {"r²SCAN": 3.9, "PBEsol": 5.8, "RPBE": 4.4, "spread": 1.9}, "400 °C": {"r²SCAN": 8.2, "PBEsol": 9.2, "RPBE": 8.4, "spread": 1.0}}, "in_r²SCAN": {"with_no_vacancy": {"distance_from_the_site_Å": 0.1, "neighbours": {"Ru": {"count": 9, "shortest_Å": 2.54, "mean_Å": 2.85}, "Ta": {"count": 6, "shortest_Å": 2.86, "mean_Å": 3.19}}, "charge_e": 1.06, "volume_Å³": 10.7, "moment_μB": 0.0}, "at_the_start": {"neighbours": {"Ru": {"count": 8, "shortest_Å": 2.56, "mean_Å": 2.79}, "Ta": {"count": 5, "shortest_Å": 2.84, "mean_Å": 3.14}}, "charge_e": 1.03, "volume_Å³": 11.0, "moment_μB": 0.3, "cell's_moment_μB": 0.2, "moment's_size_in_each_method_μB": {"r²SCAN": 0.3, "PBEsol": 0.0, "RPBE": 0.0}, "atoms_near": "Ru -2.37 -0.04 0.95; Ru 1.22 0.29 -2.24; Ru -1.80 -0.99 -1.55; Ru -1.19 2.28 0.15; Ta 1.64 -0.30 2.29; Ru 1.07 -2.53 1.06; Ru 0.96 -2.28 -1.68; Ru -0.76 1.18 2.68; Ta -1.26 1.42 -2.42; Ru 2.87 1.25 0.08; Ta 2.95 -1.22 -0.40; Ta 1.10 2.54 1.77; Ta 1.25 2.78 -1.30; Ru -1.25 -1.71 2.73"}, "at_the_top": {"neighbours": {"Ru": {"count": 6, "shortest_Å": 2.4, "mean_Å": 2.57}, "Ta": {"count": 4, "shortest_Å": 3.16, "mean_Å": 3.31}}, "charge_e": 1.01, "volume_Å³": 11.7, "moment_μB": 0.8, "cell's_moment_μB": 0.5, "moment's_size_in_each_method_μB": {"r²SCAN": 0.8, "PBEsol": 0.0, "RPBE": 0.0}, "atoms_near": "Ru -0.41 -0.13 2.37; Ru 2.01 -1.05 0.80; Ru -1.13 0.76 -2.00; Ru -1.67 1.61 0.72; Ru 1.73 -0.61 -1.96; Ru 1.56 2.02 -1.76; Ta 2.19 1.36 1.82; Ta 1.25 -2.97 -0.79; Ta -0.24 -1.78 -2.83; Ta -3.33 0.17 -0.70"}, "moving_most_across_the_top": "the guest", "at_the_end": {"neighbours": {"Ru": {"count": 8, "shortest_Å": 2.38, "mean_Å": 2.79}, "Ta": {"count": 5, "shortest_Å": 2.94, "mean_Å": 3.15}}, "charge_e": 1.06, "volume_Å³": 11.0, "moment_μB": 0.4, "cell's_moment_μB": 0.2, "moment's_size_in_each_method_μB": {"r²SCAN": 0.4, "PBEsol": 0.0, "RPBE": 0.0}}, "jump_Å": 3.3, "neighbours_left_behind": 10, "other_atoms_that_moved_over_1_Å": [], "band": [[0.0, 0.0], [0.2, 0.07], [0.5, 0.13], [0.9, 0.17], [1.3, 0.51], [1.9], [2.7, 0.11], [3.3, -0.41]], "moved_with_spin": true, "rise_in_the_cell's_pressure_from_start_to_top_GPa": -0.52, "estimated_change_at_a_relaxed_volume_eV": {"barrier": -0.03}}}], "run_times": ["r²SCAN relaxations and elastic bands in our DFT code, for a hop into a vacancy, 4 runs (99 atoms): 35 to 49 s each on one H200.", "searches for lower electronic states, and single points in r²SCAN, PBEsol and RPBE, in our DFT code, 7 runs (99 to 100 atoms): 46 to 170 s each on one H200.", "a search for paths on the learned potential PET-MAD-S 1.6, 4 runs (99 atoms): 357 to 811 s each on 4 vCPUs (AMD EPYC, Intel Xeon).", "r²SCAN relaxations and elastic bands in our DFT code, for a hop into a vacancy, 4 runs (99 atoms): 120 to 307 s each on one H100.", "searches for lower electronic states, and single points in r²SCAN, PBEsol and RPBE, in our DFT code, 8 runs (99 to 100 atoms): 54 to 190 s each on one H100.", "r²SCAN relaxations in our DFT code, of a guest on the host's site, 4 runs (100 atoms): 702 to 3,239 s each on 8 vCPUs (Intel Xeon).", "r²SCAN relaxation of an element's crystal in our DFT code, 3 runs (1 to 2 atoms): 10 to 12 s each on 8 vCPUs (AMD EPYC).", "PBEsol relaxation of an element's crystal in our DFT code, 3 runs (1 to 2 atoms): 8 to 9 s each on 8 vCPUs (AMD EPYC).", "RPBE relaxation of an element's crystal in our DFT code, 3 runs (1 to 2 atoms): 8 to 9 s each on 8 vCPUs (AMD EPYC)."]}